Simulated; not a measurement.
{"material": "amorphous Mg₀.₇Ta₀.₃O₁.₄₅ on monolayer MoS₂", "family": "amorphous insulators on monolayer channels", "design": {"channel": "MoS2", "host": "Mg", "guest": "Ta", "share": 0.3, "nitrogen": 0}, "what": "one cell of amorphous Mg₀.₇Ta₀.₃O₁.₄₅", "formula": "Mg33Ta14O68", "method": "Quenched from the melt with the learned potential PET-MAD, which also gave the vibrations, and relaxed with its cell in r²SCAN (our DFT code). The gap with vibrations is from one snapshot, so its difference from the gap at rest is noisy. A gap is at Γ. It passes over one filled level for every 20 anions, and up to as many empty ones that are spread over fewer than ten atoms. The optical permittivity is from r²SCAN in VASP.", "check_against_measurements": {"summary": "This method failed its check, against 20 barriers for holes by photoemission on MoS₂ and WS₂ of one or more layers. A change of insulator was 1.31 eV off (root mean square), where 0.5 was allowed and predicting no change gives 1.28. The values were 1.0 eV off, and the worst, one each of TiO₂ and ZnO, 2.5 eV. Three changes of channel on silica were 0.95 eV off, against 0.57. Six conduction edges by internal photoemission were from 0.4 eV too low to 1.4 eV too high. These figures are from before hydrogen was tethered to the anions in the melt. The channel's gap, which the barrier for electrons subtracts, is unchecked, as are the density, the permittivity and the bonds.", "properties": {}}, "caveats": ["By our own rule, a cell is partly crystallised if its cations' strongest Bragg peak is over half a perfect crystal's. Glassy ones have 0.15 to 0.4 of it, and some lie between.", "The hybrid's gaps of these glasses can miss those of real films by about 2 eV either way. Silica's is 9.9 eV against a measured 8.9 (Afanas'ev and Stesmans, 2000)."], "quench_ps": 14.7, "partly_crystallised": false, "density_g_cm3": 5.066, "optical_permittivity_zz": 3.222, "gap_ev": {"r2scan": 4.424, "hse06": 5.467, "dielectric_dependent_pbe0": 6.786, "dielectric_dependent_pbe0_with_vibrations": 6.268}, "cations": {"Mg": {"anions_around": 4.848, "median_bond_angstrom": 2.041}, "Ta": {"anions_around": 5.5, "median_bond_angstrom": 1.948}}, "largest_force_left_ev_angstrom": 0.041, "structure_from_learned_potential": {"lattice_angstrom": [[11.308, 0.0, 0.0], [0.0, 11.308, 0.0], [0.0, 0.0, 11.308]], "sites_fractional": [["O", 0.3249, 0.7795, 0.913], ["O", 0.1555, 0.9263, 0.0191], ["O", 0.9126, 0.9244, 0.0437], ["O", 0.7523, 0.5141, 0.6012], ["Mg", 0.2476, 0.5765, 0.3801], ["O", 0.2969, 0.4281, 0.4721], ["O", 0.8124, 0.4223, 0.1391], ["Mg", 0.6347, 0.8785, 0.4596], ["Mg", 0.8012, 0.4329, 0.7502], ["Mg", 0.0728, 0.4599, 0.7035], ["O", 0.9436, 0.1214, 0.248], ["Mg", 0.4197, 0.7976, 0.5889], ["Mg", 0.9282, 0.9359, 0.5956], ["O", 0.6637, 0.2629, 0.4694], ["Mg", 0.2767, 0.2521, 0.4727], ["O", 0.9189, 0.754, 0.6395], ["Mg", 0.9717, 0.1767, 0.4125], ["Ta", 0.7189, 0.6408, 0.2773], ["Mg", 0.2177, 0.3138, 0.86], ["Mg", 0.0088, 0.9334, 0.896], ["O", 0.396, 0.581, 0.2744], ["O", 0.0983, 0.9214, 0.5388], ["O", 0.2769, 0.1217, 0.1628], ["O", 0.9286, 0.5502, 0.8011], ["Mg", 0.076, 0.5941, 0.9109], ["Mg", 0.7405, 0.1197, 0.5438], ["O", 0.585, 0.2497, 0.8833], ["O", 0.7461, 0.9292, 0.5904], ["O", 0.3419, 0.6799, 0.4855], ["O", 0.26, 0.0459, 0.824], ["O", 0.7, 0.9458, 0.1513], ["Mg", 0.2521, 0.7883, 0.095], ["O", 0.0741, 0.7006, 0.4264], ["Ta", 0.3733, 0.9989, 0.3167], ["Ta", 0.8635, 0.2676, 0.1804], ["O", 0.2005, 0.5707, 0.7755], ["Ta", 0.5199, 0.3926, 0.9], ["Mg", 0.9855, 0.7744, 0.0825], ["O", 0.8311, 0.8894, 0.8164], ["O", 0.2989, 0.8785, 0.6763], ["O", 0.6611, 0.5895, 0.1243], ["O", 0.4965, 0.3209, 0.2904], ["O", 0.0152, 0.7568, 0.8891], ["O", 0.1075, 0.7867, 0.2148], ["Mg", 0.9949, 0.6351, 0.2751], ["Ta", 0.7503, 0.8904, 0.0052], ["O", 0.0134, 0.5906, 0.0824], ["O", 0.6449, 0.4973, 0.3402], ["O", 0.4166, 0.1414, 0.4124], ["O", 0.7015, 0.694, 0.7697], ["Ta", 0.2486, 0.0586, 0.9981], ["Ta", 0.1903, 0.0018, 0.6676], ["Mg", 0.5208, 0.94, 0.1016], ["Ta", 0.3361, 0.625, 0.8672], ["O", 0.0947, 0.2976, 0.7479], ["Ta", 0.1316, 0.4538, 0.115], ["O", 0.623, 0.7632, 0.3259], ["O", 0.5882, 0.7276, 0.555], ["O", 0.8945, 0.3267, 0.357], ["O", 0.4712, 0.5744, 0.9608], ["Mg", 0.4407, 0.7358, 0.3398], ["Mg", 0.6353, 0.4062, 0.1858], ["O", 0.3668, 0.3962, 0.8376], ["Mg", 0.6262, 0.6595, 0.9479], ["O", 0.15, 0.1914, 0.9693], ["O", 0.6933, 0.0221, 0.915], ["O", 0.1293, 0.2401, 0.3833], ["O", 0.8536, 0.7102, 0.1953], ["O", 0.4375, 0.6379, 0.7293], ["O", 0.2405, 0.1314, 0.5906], ["O", 0.0156, 0.4748, 0.5488], ["Ta", 0.6105, 0.5949, 0.6477], ["O", 0.8636, 0.2112, 0.0224], ["Mg", 0.0564, 0.3976, 0.4027], ["Mg", 0.3466, 0.5422, 0.5978], ["Mg", 0.9752, 0.1899, 0.6934], ["Mg", 0.3952, 0.5203, 0.1157], ["O", 0.6808, 0.0407, 0.3902], ["O", 0.8008, 0.7142, 0.9679], ["Mg", 0.1208, 0.1738, 0.2245], ["Ta", 0.6809, 0.9608, 0.7435], ["O", 0.3842, 0.861, 0.2037], ["Mg", 0.47, 0.462, 0.394], ["O", 0.9291, 0.9053, 0.3692], ["Mg", 0.8167, 0.9965, 0.2664], ["O", 0.8623, 0.2811, 0.7951], ["O", 0.4097, 0.012, 0.987], ["O", 0.5071, 0.3767, 0.0688], ["Mg", 0.9423, 0.6254, 0.5251], ["Ta", 0.5826, 0.1831, 0.3485], ["O", 0.4497, 0.9007, 0.4296], ["Mg", 0.7436, 0.1872, 0.8814], ["O", 0.2077, 0.9791, 0.3386], ["O", 0.5924, 0.8214, 0.9884], ["Ta", 0.872, 0.7153, 0.7939], ["O", 0.639, 0.4839, 0.8173], ["O", 0.5282, 0.9073, 0.7243], ["O", 0.8494, 0.5898, 0.3824], ["O", 0.0385, 0.3191, 0.1539], ["Mg", 0.9936, 0.2814, 0.9196], ["O", 0.0326, 0.0192, 0.7448], ["O", 0.2799, 0.3825, 0.1321], ["O", 0.5125, 0.4878, 0.5676], ["Mg", 0.7725, 0.4244, 0.4427], ["Mg", 0.4004, 0.2541, 0.1599], ["Mg", 0.8382, 0.5767, 0.069], ["O", 0.0987, 0.4227, 0.9483], ["O", 0.2442, 0.5988, 0.0307], ["O", 0.9101, 0.1151, 0.5541], ["Ta", 0.084, 0.8587, 0.3756], ["O", 0.7014, 0.2271, 0.2237], ["O", 0.1166, 0.5107, 0.2807], ["O", 0.6878, 0.1187, 0.7088], ["O", 0.4967, 0.0767, 0.2181], ["Mg", 0.3929, 0.921, 0.8306]]}, "structure_after_r2scan": {"lattice_angstrom": [[11.37, -0.221, -0.147], [-0.221, 11.414, -0.059], [-0.147, -0.059, 11.178]], "sites_fractional": [["O", 0.3239, 0.7894, 0.9254], ["O", 0.1538, 0.9334, 0.0187], ["O", 0.9127, 0.9196, 0.0556], ["O", 0.7399, 0.5105, 0.6035], ["Mg", 0.2392, 0.5848, 0.3825], ["O", 0.2224, 0.4569, 0.5145], ["O", 0.8093, 0.4185, 0.1289], ["Mg", 0.6446, 0.8744, 0.4566], ["Mg", 0.8592, 0.4263, 0.7087], ["Mg", 0.1199, 0.4576, 0.6553], ["O", 0.9496, 0.1302, 0.2417], ["Mg", 0.429, 0.8, 0.5995], ["Mg", 0.9354, 0.9349, 0.5969], ["O", 0.6814, 0.269, 0.4747], ["Mg", 0.2248, 0.2671, 0.5351], ["O", 0.918, 0.752, 0.6422], ["Mg", 0.9697, 0.1775, 0.41], ["Ta", 0.7226, 0.6379, 0.2699], ["Mg", 0.2062, 0.3055, 0.8445], ["Mg", 0.0053, 0.936, 0.9012], ["O", 0.3964, 0.5721, 0.2873], ["O", 0.1002, 0.9073, 0.542], ["O", 0.2642, 0.1449, 0.1495], ["O", 0.9008, 0.557, 0.8215], ["Mg", 0.0649, 0.5883, 0.8958], ["Mg", 0.7509, 0.1224, 0.5465], ["O", 0.6025, 0.2717, 0.8795], ["O", 0.7554, 0.9228, 0.5915], ["O", 0.3369, 0.6914, 0.4851], ["O", 0.2758, 0.0573, 0.8195], ["O", 0.7082, 0.9498, 0.154], ["Mg", 0.2539, 0.8051, 0.1011], ["O", 0.0764, 0.6907, 0.4259], ["Ta", 0.3884, 0.9923, 0.3396], ["Ta", 0.854, 0.2682, 0.181], ["O", 0.1972, 0.5763, 0.7711], ["Ta", 0.5129, 0.3956, 0.9001], ["Mg", 0.9844, 0.7665, 0.0755], ["O", 0.8344, 0.8949, 0.8256], ["O", 0.3008, 0.8695, 0.6863], ["O", 0.6593, 0.5827, 0.1163], ["O", 0.4924, 0.3166, 0.3023], ["O", 0.0109, 0.7584, 0.8917], ["O", 0.1119, 0.7778, 0.2117], ["Mg", 0.9941, 0.6303, 0.2689], ["Ta", 0.7429, 0.8899, 0.0045], ["O", 0.0068, 0.5845, 0.0717], ["O", 0.6515, 0.4933, 0.3352], ["O", 0.4394, 0.1279, 0.4329], ["O", 0.6933, 0.7121, 0.7629], ["Ta", 0.2455, 0.0666, 0.9946], ["Ta", 0.1994, 0.9919, 0.6701], ["Mg", 0.5189, 0.9391, 0.1127], ["Ta", 0.3289, 0.6388, 0.8714], ["O", 0.1343, 0.292, 0.6862], ["Ta", 0.129, 0.4612, 0.1043], ["O", 0.6304, 0.7567, 0.3216], ["O", 0.5862, 0.7179, 0.5524], ["O", 0.8967, 0.3286, 0.3518], ["O", 0.4549, 0.5744, 0.9643], ["Mg", 0.4464, 0.7317, 0.3478], ["Mg", 0.6341, 0.3996, 0.1818], ["O", 0.3648, 0.3698, 0.8328], ["Mg", 0.6154, 0.6585, 0.9442], ["O", 0.1301, 0.179, 0.9408], ["O", 0.6883, 0.0191, 0.9131], ["O", 0.1245, 0.2517, 0.392], ["O", 0.8566, 0.7055, 0.1902], ["O", 0.4299, 0.6509, 0.7351], ["O", 0.2526, 0.1052, 0.5735], ["O", 0.971, 0.4652, 0.57], ["Ta", 0.6064, 0.5891, 0.6515], ["O", 0.8474, 0.1998, 0.0247], ["Mg", 0.0533, 0.4068, 0.4111], ["Mg", 0.3402, 0.5635, 0.6003], ["Mg", 0.9961, 0.182, 0.6993], ["Mg", 0.3919, 0.5219, 0.1208], ["O", 0.6703, 0.0447, 0.4048], ["O", 0.7914, 0.7191, 0.9682], ["Mg", 0.1209, 0.1991, 0.2248], ["Ta", 0.6858, 0.9561, 0.7406], ["O", 0.3913, 0.8537, 0.2158], ["Mg", 0.4895, 0.4651, 0.3913], ["O", 0.9474, 0.9029, 0.3547], ["Mg", 0.8707, 0.978, 0.2174], ["O", 0.8898, 0.2775, 0.7941], ["O", 0.4017, 0.0102, 0.0002], ["O", 0.4971, 0.378, 0.071], ["Mg", 0.9416, 0.6296, 0.5252], ["Ta", 0.5879, 0.1825, 0.3595], ["O", 0.4661, 0.8918, 0.4435], ["Mg", 0.7472, 0.1902, 0.8714], ["O", 0.2212, 0.9683, 0.3422], ["O", 0.5862, 0.8191, 0.9956], ["Ta", 0.8627, 0.7179, 0.7955], ["O", 0.6118, 0.5105, 0.8209], ["O", 0.5295, 0.9082, 0.7253], ["O", 0.8531, 0.5868, 0.379], ["O", 0.0306, 0.3216, 0.1331], ["Mg", 0.9862, 0.2764, 0.9502], ["O", 0.0427, 0.012, 0.7444], ["O", 0.2717, 0.3896, 0.1362], ["O", 0.491, 0.4898, 0.5676], ["Mg", 0.7795, 0.426, 0.4421], ["Mg", 0.3912, 0.2666, 0.168], ["Mg", 0.8316, 0.5685, 0.0491], ["O", 0.0982, 0.4167, 0.9325], ["O", 0.2356, 0.5974, 0.0276], ["O", 0.92, 0.112, 0.5552], ["Ta", 0.096, 0.8509, 0.3767], ["O", 0.6941, 0.2322, 0.2241], ["O", 0.1114, 0.5078, 0.2754], ["O", 0.6981, 0.114, 0.709], ["O", 0.4925, 0.0715, 0.2279], ["Mg", 0.3995, 0.9279, 0.8383]]}, "run_times": ["r²SCAN and HSE06 on the channel in our DFT code, 2 runs (3 to 12 atoms): 8 to 30 s each on 16 vCPUs (AMD EPYC, Intel Xeon).", "melt, quench and vibrations of the glass with PET-MAD, 6 runs (115 atoms): 2,219 to 2,625 s each on 4 vCPUs (AMD EPYC).", "r²SCAN relaxation of the glass in our DFT code, 6 runs (115 atoms): 159 to 523 s each on 16 vCPUs (AMD EPYC).", "levels of the glass in our DFT code, once with HSE06 and twice with dielectric-dependent PBE0, 6 runs (115 atoms): 299 to 588 s each on 16 vCPUs (AMD EPYC).", "melt and quench of the film with PET-MAD, 16 runs (142 atoms): 859 to 3,323 s each on 4 vCPUs (AMD EPYC, Intel Xeon).", "relaxation of the sheet on the film with PET-MAD and D3, 16 runs (178 atoms): 377 to 754 s each on 4 vCPUs (AMD EPYC, Intel Xeon).", "r²SCAN+rVV10 relaxation of the stack in our DFT code, 16 runs (178 atoms): 63 to 123 s each on 16 vCPUs (AMD EPYC)."]}